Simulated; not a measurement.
{"formula": "Zr3Ti", "space_group": "Cmcm", "property": "orbital make-up of the electronic states", "method": {"name": "r²SCAN, with Löwdin's projections of the states", "program": "our DFT code", "known_error": "In our tests on 61 crystals, our DFT code and VASP agreed within 0.05 eV on a centre and 1 point on a share nine times in ten, but another choice of orbitals often changes a share by 10 to 60% of itself, and typically moves a centre by 0.1 eV, or by 0.3 for an early metal's d and 0.7 for a metal's p."}, "notes": ["Our DFT code projects the states on free atoms' orbitals, made orthogonal by Löwdin's method, and our own script averages over energy, so counts and shares are approximate.", "A shell's centre is the mean energy of the middle 80% of its filled states, over all its element's atoms, and its marks are the means around their 10% and 90% points. Its count includes its share of the bonds, so a formally empty shell has one too.", "Energies are from the Fermi level, and states are counted down to −17 eV. A shell may have gaps between its marks, so its centre is a mean and needn't be a level. Weight in a distant band can pull a mark far out, and the centre too.", "Densities of states are of both spins, and are converged to about 5%, except beside narrow peaks and in dips. Those at the Fermi level are averaged over about 0.1 eV, so beside a steep edge they take in its tail.", "The rest of the states lies in shells that aren't named, such as most elements' outer s, or in no orbital, as between the atoms. Most metals' empty p shells aren't projected on, so their neighbours' counts and shares take in part of that weight."], "caution": "The crystal's structure or ground state is in some doubt; see the notes after the results.", "values": {"filled_shells": {"Zr 4d": {"electrons_per_atom": 3.1, "centre_eV": -1.59, "lower_mark_eV": -2.8, "upper_mark_eV": -0.5}, "Ti 3d": {"electrons_per_atom": 2.8, "centre_eV": -1.23, "lower_mark_eV": -2.5, "upper_mark_eV": -0.3}}, "states_at_the_fermi_level_per_eV_per_atom": 0.81, "mean_states_per_eV_per_atom_in_ranges_from_the_fermi_level": {"−1.5 to 0 eV": 1.17, "−0.3 to 0 eV": 0.73, "0 to 0.3 eV": 1.33, "0 to 1.5 eV": 1.74}, "shares_at_the_fermi_level_percent": {"Zr 4d": 61, "Ti 3d": 29, "the rest": 10}, "states_at_the_fermi_level_per_eV_per_atom_of_its_element": {"Zr 4d": 0.65, "Ti 3d": 0.93}}, "structure": {"cell": {"a": 6.372, "b": 10.982, "c": 5.036}, "sites": [["Zr", "4c", 0, 0.0841, 0.25], ["Zr", "8g", 0.2457, 0.3374, 0.25], ["Ti", "4c", 0, 0.5814, 0.25]], "relaxed_in": "r²SCAN", "starting_structure": "a calculated one from the Open Quantum Materials Database"}, "ground_state": {"method": "r²SCAN", "program": "our DFT code", "energy_above_hull_meV_per_atom": 63, "magnetic_order": "antiferromagnetic", "kind_of_order_is_decided_in_this_method": false}, "notes_on_the_results": {"notes": ["Within 1.5 eV of the Fermi level the density of states, per eV and atom and averaged over about 0.1 eV, is highest (2.04) at +1.05 eV. Within 1.5 eV of the Fermi level it is lowest (0.65) at −0.35 eV.", "The remaining notes are on the crystal's structure and ground state.", "Another structure of this formula, one built by analogy with a form of HfZr₃, in space group P6_3/mmc, lies 20 meV per atom below the crystal.", "The magnetic order is undecided, since the lowest states are too close to rank with confidence. Only some starts reach its moments, and DFT often gives such a metal moments that the real one lacks, so this one's may not be real."]}, "run_times": {"this_property": ["Our DFT code, r²SCAN single point with density of states (16 atoms, 168 k-points, 858-point k-mesh for the density of states, spin-polarised): 3.7 min on 16 vCPUs (Intel Xeon)."]}}